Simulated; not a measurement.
{"title": "HCl breaking the Si–Si back bond of (*GeCl)(*Si)₂SiCl, on Si₀.₅Ge₀.₅(100)-(2×1), with one Cl on each dimer atom, at site 6", "sort": "cleavage of a back bond", "process": "chemical etching, by neutral molecules or atoms in a vacuum, with no ions, light or solvent", "equation": "(*GeCl)(*Si)₂SiCl + HCl(g) → (*GeCl)(*Si)SiCl₂ + *SiH", "notation": "A star marks an atom that is bound to the rest of the solid, a dot a dangling bond, and (g) one molecule or atom in the gas.", "surface": "Si₀.₅Ge₀.₅(100)-(2×1), with one Cl on each dimer atom.", "molecules": ["HCl, hydrogen chloride"], "series": [{"series": "A molecule breaks one of a surface atom's bonds (the proton's relay: none; the surface: Si₀.₅Ge₀.₅(100)-(2×1), with one Cl on each dimer atom; the site: 6; the bond: to *Si (a back bond); the atom's end groups: Cl; the atom's bonds to the solid: 3)", "what_changes": "the etchant", "here": "HCl"}, {"series": "A molecule breaks one of a surface atom's bonds (the etchant: HCl; the proton's relay: none; the surface: Si₀.₅Ge₀.₅(100)-(2×1), with one Cl on each dimer atom; the site: 6; the atom's end groups: Cl; the atom's bonds to the solid: 3; the kind of bond: one to the solid)", "what_changes": "the bond", "here": "to *Si (a back bond)"}, {"series": "A molecule breaks one of a surface atom's bonds (the etchant: HCl; the proton's relay: none; the atom's end groups: Cl; the atom's bonds to the solid: 3; the kind of bond: one to the solid)", "what_changes": "the surface and its site, and where an atom has unlike bonds the one that breaks", "here": "Si₀.₅Ge₀.₅(100)-(2×1), with one Cl on each dimer atom; site 6; (*GeCl)(*Si)₂SiCl; bond to *Si (a back bond)"}, {"series": "A molecule breaks one of a surface atom's bonds (the etchant: HCl; the proton's relay: none; the surface: Si₀.₅Ge₀.₅(100)-(2×1), with one Cl on each dimer atom; the site: 6; the atom's end groups at first: Cl; the kind of bond: one to the solid; the earlier steps' gas: HCl)", "what_changes": "the number of earlier steps on that atom, and where an atom has unlike bonds the one that breaks", "here": "0, (*GeCl)(*Si)₂SiCl, bond to *Si (a back bond)"}, {"series": "A molecule breaks one of a surface atom's bonds (the etchant: HCl; the proton's relay: none; the surface: Si₀.₅Ge₀.₅(100)-(2×1), with one Cl on each dimer atom; the site: 6; the atom's end groups at first: Cl; the kind of bond: one to the solid; the earlier steps' gas: Cl₂)", "what_changes": "the number of earlier steps on that atom, and where an atom has unlike bonds the one that breaks", "here": "0, (*GeCl)(*Si)₂SiCl, bond to *Si (a back bond)"}, {"series": "A molecule breaks one of a surface atom's bonds (the etchant: HX; the proton's relay: none; the surface: Si₀.₅Ge₀.₅(100)-(2×1), with one X on each dimer atom; the site: atom 55, (*GeX)(*Si)₂SiX; the bond: to *Si (a back bond); the atom's end groups: X; the atom's bonds to the solid: 3)", "what_changes": "the halogen X", "here": "Cl"}], "method": {"slab": "The slab was cut from the bulk crystal, with 7 atomic layers and an H-capped back. The lowest 2 layers and their H are held. For this record DFT relaxed all but the 32 held atoms of the slab's 80 (Ge₂₈Si₂₈H₁₆Cl₈), in a periodic cell of 11.07 by 11.07 Å at 90° (1.22 nm²) that is 27.5 Å high. The cell's sides and the held atoms' places were set beforehand, with our DFT code, another plane-wave PAW code.", "dft": "Plane-wave PAW DFT in VASP 6.6.1, with a cutoff of 500 eV, a 2×2 mesh of k-points shifted from Γ by 0.5 and 0.5 of a step, Gaussian smearing of 0.01 eV and a dipole correction. Each gas is one molecule in a box, at the same cutoff. The PAW datasets are VASP's Cl_h, Ge_GW, H_GW and Si, whose projectors are applied in real space on slabs. Structures were converged on r²SCAN+rVV10's own forces, to 0.03 eV/Å unless a doubt says otherwise, by our optimiser, in which a learned potential only chooses the next point. Each energy is then a single point from a fresh start, with its total moment held at a whole number. Where a closed shell on a slab had orbitals that polarise easily, or a narrow gap, a start with opposed moments was tried too, and a triplet if that won, if the gap was narrow or, in r²SCAN+rVV10, if one atom had filled and empty levels close together. A molecule with a small gap was tried at other total moments. Other methods began from r²SCAN+rVV10's moments, and on a slab kept an open shell's total. The lowest state is given, and that search can miss a lower one. The values in HSE06-D3(BJ), rev-vdW-DF2 and RPBE are such single points on r²SCAN+rVV10's structures, and not those methods' own minima or saddles. RPBE has no dispersion term, so can put a state that dispersion binds, as it does a large adsorbed molecule, far too high. Short launches in RPBE start each run, seed its spins, and print the charges of r²SCAN+rVV10's orbitals, which they then hold still. Their energies and forces, of which VASP can warn, aren't used. HSE06's exact exchange is on VASP's coarser grid (PRECFOCK = Fast), which by an estimate puts about 1% of such cases off by 0.02 to 0.05 eV, or over 10% of a small value.", "search": "Paths were searched with the potential PET-MAD (PET-MAD-S 1.6, learned from r²SCAN without spin), with D3(BJ) added. From 2 choices of reacting atoms it relaxed 97 poses with the bonds half made, tried to climb from 3 of them to saddles, and drove the bonds from 10 other starts, and found 11 paths, repeats included. 4 of the lowest paths were then tried in DFT. The record gives one that runs downhill from the gas if there is one, and otherwise the lowest, preferring those without side reactions. Each saddle has a negative curvature in DFT, and was followed down on both sides. A lower path, or another reaction altogether, may exist. Any barrier between the gas and the path's start wasn't searched for in DFT. Beside those counts, a second search from 23 new starts, with another learned potential, offered DFT two further paths. The path that is given came from it. The lowest product was also sought by a second search, from new starts.", "clusters": "A value “on a cluster” is the slab's in HSE06-D3(BJ), plus the named method's less HSE06-D3(BJ)'s on H16Cl2Ge2Si7, which is cut from each structure around the reacting atoms, with H on its 15 cut bonds. A gas is its own cluster. Those runs are PySCF's, all-electron and scalar-relativistic (X2C), with density fitting and no counterpoise correction. The functionals are in x2c-TZVPPall with added diffuse functions, and the VV10 and rVV10 terms are evaluated on densities that were converged without them. Whatever the cluster leaves out, such as most of a molecule's binding by dispersion, stays the hybrid's. As a test of the cut, the change from r²SCAN+rVV10 to HSE06-D3(BJ) in the barrier differs by 0.04 eV between cluster and slab, or 3% of that value. In six steps of deposition, ωB97M-V's values on a cluster lay a mean 0.07 eV (6%) from its values on the whole slab in our DFT code, mostly binding more, and 0.19 eV (25%) for one adsorption.", "zero_point_terms": "They are harmonic, from the vibrations of 10 atoms at and around the reacting bonds, with all the others held. DFT's are from central differences of 0.03 Å, which soften the turning of an X–H, so that a free H₂'s or HF's reads up to about 200i cm⁻¹. "}, "known_errors": ["Where 17 saddles from the same search were set against experiments, mostly for small molecules on silicon and metals, r²SCAN+rVV10's energy from the gas was off by 0.38 eV on average (70% of their mean size), and too low in 16. Against seven measured activation energies of eliminations from silanes, halodisilanes and germanes in the gas, r²SCAN+rVV10 with zero-point terms was off by 0.18 eV on average (8%), and missed our mark on the changes between like reactions (0.28 eV off, or about 100% of their mean size). On those molecules ωB97M-V (7%) and CCSD(T) (5%) met our marks. The highest step of one atom's removal didn't predict the measured activation energies of eight whole etches of Si and SiO₂, and missed our mark. Three of those, all by halogens or their atoms, had a stage for which no path to a stable product was found, and the other five were off by 0.8 eV on average (about 80%). These checks, and any counts of repeated searches, are from calculations in our DFT code, another code. The quickest 26 of 28 steps that were searched afresh in both codes had the same sort of outcome, though in one a search found only a part of the path. Their r²SCAN+rVV10 barriers and other energies differed by a mean 0.018 eV (under 2%), and by at most 0.05 eV but for two reaction energies (0.13 and 0.28 eV), whose searches probably found different products. The other 2 weren't compared.", "In a random 44 steps with a whole barrier, a harder search from another seed moved that by a mean 0.04 eV (3%), and lowered no highest saddle by over 0.05 eV, but in two it found only a barrier 0.3 or 0.5 eV (5 or 48%) higher. Of eight with a partial or stray path, it lowered one by 1.05 eV (75% of those barriers' mean). Of 11 with no barrier, it gave a saddle in one. ", "Energies are electronic ones, extrapolated to no smearing, with no zero-point, thermal or entropy terms and no spin–orbit coupling. They hold for this slab and coverage, and the slab's size wasn't varied for this case."], "doubts": ["The alloy is one random arrangement, with each layer half Ge and every dimer Si–Ge, whereas Ge gathers at a real face."], "reacting_bonds": {"mechanism_searched": "The reacting Si atom gains Cl, and the Si atom from which it parts gains H.", "site_and_mechanism": "directly", "bonds_to_form": ["Si55–Cl81", "Si48–H82"], "bonds_to_break": ["Cl81–H82", "Si55–Si48"]}, "outcome": "One saddle was found on the path.", "values": [{"quantity": "barrier", "definition": "The energy of the saddle less that of the adsorbed complex. The path itself starts 0.26 eV above the latter, and no barrier between those two was calculated.", "eV": {"r²SCAN+rVV10": 1.63, "HSE06-D3(BJ)": 1.71, "rev-vdW-DF2": 1.47, "RPBE": 2.18, "ωB97M-V on a cluster": 1.82}, "agreement": "The slab's 3 methods with dispersion span 0.24 eV, or 15% of r²SCAN+rVV10's value.", "zero_point_term_to_add_eV": {"r²SCAN+rVV10": -0.06}}, {"quantity": "saddle's energy from the gas", "definition": "The energy of the saddle less that of the reactants apart. It's negative where the saddle lies below the gas's level.", "eV": {"r²SCAN+rVV10": 1.46, "HSE06-D3(BJ)": 1.54, "rev-vdW-DF2": 1.32, "RPBE": 2.25, "ωB97M-V on a cluster": 1.66}, "agreement": "The slab's 3 methods with dispersion agree on the sign, and span 0.22 eV, or 15% of r²SCAN+rVV10's value. RPBE, without dispersion, has the same sign as r²SCAN+rVV10.", "zero_point_term_to_add_eV": {"r²SCAN+rVV10": -0.03}}, {"quantity": "reverse barrier", "definition": "The energy of the saddle less that of the path's end.", "eV": {"r²SCAN+rVV10": 1.54, "HSE06-D3(BJ)": 1.53, "rev-vdW-DF2": 1.4, "RPBE": 1.53, "ωB97M-V on a cluster": 1.77}, "agreement": "The slab's 3 methods with dispersion span 0.14 eV, or 9% of r²SCAN+rVV10's value.", "zero_point_term_to_add_eV": {"r²SCAN+rVV10": -0.09}}, {"quantity": "largest rise", "definition": "Each method's own largest rise from one state to a later one, between the reactants and the products, among the states that it calculated. In r²SCAN+rVV10 it's from the adsorbed complex to the saddle.", "eV": {"r²SCAN+rVV10": 1.63, "HSE06-D3(BJ)": 1.71, "rev-vdW-DF2": 1.47, "RPBE": 2.25, "ωB97M-V on a cluster": 1.82}, "agreement": "The slab's 3 methods with dispersion span 0.24 eV, or 15% of r²SCAN+rVV10's value.", "zero_point_term_to_add_eV": {"r²SCAN+rVV10": -0.06}}, {"quantity": "adsorption energy", "definition": "The energy of the adsorbed complex less that of the reactants apart. It's negative where the gas binds, before it reacts. Only places near the reacting sites were searched.", "eV": {"r²SCAN+rVV10": -0.17, "HSE06-D3(BJ)": -0.17, "rev-vdW-DF2": -0.15, "RPBE": 0.06, "ωB97M-V on a cluster": -0.16}, "agreement": "The slab's 3 methods with dispersion agree on the sign, and span 0.02 eV, or 12% of r²SCAN+rVV10's value. RPBE, without dispersion, has the opposite sign to r²SCAN+rVV10.", "zero_point_term_to_add_eV": {"r²SCAN+rVV10": 0.02}}, {"quantity": "reaction energy", "definition": "The energy of the path's end less that of the reactants apart. It's negative where the step releases energy. The product is the minimum in which this path ends, and may not be the lowest.", "eV": {"r²SCAN+rVV10": -0.08, "HSE06-D3(BJ)": 0.02, "rev-vdW-DF2": -0.08, "RPBE": 0.72, "ωB97M-V on a cluster": -0.11}, "agreement": "The slab's 3 methods with dispersion lie on both sides of zero, and span 0.10 eV. RPBE, without dispersion, has the opposite sign to r²SCAN+rVV10.", "zero_point_term_to_add_eV": {"r²SCAN+rVV10": 0.06}}], "rate_constants": {"about": "log₁₀ of rates in s⁻¹ over one saddle at one site, by harmonic transition-state theory. Each takes its method's energies, and r²SCAN+rVV10's quantum vibrations of the atoms that the zero-point terms cover, with those under 50 cm⁻¹ raised to that. The spread is that of the methods with dispersion. It isn't the whole error, since tunnelling, other paths, anharmonic motion and the other atoms' entropy are left out. None is given where a barrier is too low for the theory, or from a molecule that the method binds by under 3kT. They haven't been checked against measurements, and aren't rates of growth or etching.", "tables": [{"of": "From the gas over the saddle. It's for a free site and an ideal gas at 1 Torr, and holds while adsorbed molecules mostly desorb again. None is given where they would mostly fill the site.", "rates": [{"celsius": 25, "log10_per_second": {"r²SCAN+rVV10": -21.4, "HSE06-D3(BJ)": -22.8, "rev-vdW-DF2": -19.0, "RPBE": -34.7, "ωB97M-V on a cluster": -24.8}, "spread_in_decades": 5.8}, {"celsius": 250, "log10_per_second": {"r²SCAN+rVV10": -11.0, "HSE06-D3(BJ)": -11.8, "rev-vdW-DF2": -9.6, "RPBE": -18.6, "ωB97M-V on a cluster": -12.9}, "spread_in_decades": 3.3}, {"celsius": 600, "log10_per_second": {"r²SCAN+rVV10": -5.3, "HSE06-D3(BJ)": -5.8, "rev-vdW-DF2": -4.5, "RPBE": -9.9, "ωB97M-V on a cluster": -6.5}, "spread_in_decades": 2.0}]}, {"of": "From the adsorbed complex over the saddle. The molecule can desorb instead, so this doesn't rank gases by how readily they react.", "rates": [{"celsius": 25, "log10_per_second": {"r²SCAN+rVV10": -15.3, "HSE06-D3(BJ)": -16.7, "rev-vdW-DF2": -12.5, "RPBE": null, "ωB97M-V on a cluster": -18.4}, "spread_in_decades": 5.9}, {"celsius": 250, "log10_per_second": {"r²SCAN+rVV10": -4.0, "HSE06-D3(BJ)": -4.8, "rev-vdW-DF2": null, "RPBE": null, "ωB97M-V on a cluster": null}}]}, {"of": "Backwards from the path's end over the saddle.", "rates": [{"celsius": 25, "log10_per_second": {"r²SCAN+rVV10": -11.5, "HSE06-D3(BJ)": -11.4, "rev-vdW-DF2": -9.2, "RPBE": -11.3, "ωB97M-V on a cluster": -15.5}, "spread_in_decades": 6.3}, {"celsius": 250, "log10_per_second": {"r²SCAN+rVV10": -0.8, "HSE06-D3(BJ)": -0.7, "rev-vdW-DF2": 0.5, "RPBE": -0.7, "ωB97M-V on a cluster": -3.1}, "spread_in_decades": 3.6}, {"celsius": 600, "log10_per_second": {"r²SCAN+rVV10": 4.9, "HSE06-D3(BJ)": 5.0, "rev-vdW-DF2": 5.7, "RPBE": 5.0, "ωB97M-V on a cluster": 3.6}, "spread_in_decades": 2.1}]}]}, "notes": ["A separate search over sites and conformers found no product of this equation alone that lies more than 0.05 eV below this path's."], "states": {"about": "All of these are r²SCAN+rVV10's, unless a key names another method. An atom's number is its place in the cell, and a bonded neighbour is any atom within about 1.3 times the sum of the covalent radii, which at a saddle can be a mere contact. Energies count from the surface before the step, with any arriving gas far away. An imaginary wavenumber is from DFT's curvature along a direction that the optimiser's model gave, so its size is roughly a lower limit. Stiff vibrations are the harmonic ones above 1300 cm⁻¹, of the atoms around the reacting bonds alone. A slab's gap and edges are those of the whole thin slab at its k-points, surface states and underside included, so they aren't the material's own. Those points omit Γ, so they can overstate even the slab's gap, and serve only to compare states. Where a molecule has no bound empty level, its LUMO is a state of its box. The dipole is the whole cell's, and is positive where its positive end is on top. Bader's charges are left out where their basins were doubtful, and on a slab with covalent bonds between like atoms, where their signs can mislead. Hirshfeld's are on another scale, and are usually several times smaller. ", "in_order": [{"state": "the surface before the step", "is": "a minimum", "lengths_Å": {"Si55–Si48": 2.36}, "bonded_neighbours_Å": {"Si48": "Si55 2.36, Si35 2.36, Si40 2.39, Ge56 2.41", "Si55": "Cl79 2.05, Si47 2.34, Si48 2.36, Ge54 2.47"}, "hirshfeld_charges_e": {"Si48": 0.0, "Si55": 0.1}, "gap_eV": {"r²SCAN+rVV10": 1.48, "HSE06-D3(BJ)": 1.89}, "band_edges_from_the_vacuum_eV": {"r²SCAN+rVV10": {"highest_filled": -6.3, "lowest_empty": -4.82}, "HSE06-D3(BJ)": {"highest_filled": -6.6, "lowest_empty": -4.71}}, "dipole_e_Å": -0.9}, {"state": "the arriving gas", "is": "a molecule of HCl", "lengths_Å": {"Cl81–H82": 1.28}, "stiff_vibrations_per_cm": [2979], "bonded_neighbours_Å": {"Cl81": "H82 1.28", "H82": "Cl81 1.28"}, "hirshfeld_charges_e": {"Cl81": -0.11, "H82": 0.11}, "homo_lumo_gap_eV": {"r²SCAN+rVV10": 7.79, "HSE06-D3(BJ)": 8.3}}, {"state": "the adsorbed complex", "is": "a minimum off the path, the lowest that was found with the gas whole, which may lie at another site", "energy_eV": -0.17, "lengths_Å": {"Cl81–H82": 1.28, "H82–Cl80": 2.56, "Cl81–Cl76": 3.68}, "stiff_vibrations_per_cm": [2898], "bonded_neighbours_Å": {"Cl76": "Ge52 2.16", "Cl80": "Ge56 2.18", "Cl81": "H82 1.28", "H82": "Cl81 1.28"}, "hirshfeld_charges_e": {"Cl76": -0.12, "Cl80": -0.12, "Cl81": -0.12, "H82": 0.06}, "gap_eV": {"r²SCAN+rVV10": 1.48, "HSE06-D3(BJ)": 1.89}, "dipole_e_Å": -1.09}, {"state": "the path's start", "is": "a minimum", "energy_eV": 0.09, "lengths_Å": {"Si55–Cl81": 3.7, "Si48–H82": 3.38, "Cl81–H82": 1.31, "Si55–Si48": 2.37}}, {"state": "the saddle", "is": "a saddle", "energy_eV": 1.46, "lengths_Å": {"Si55–Cl81": 2.8, "Si48–H82": 1.69, "Cl81–H82": 1.82, "Si55–Si48": 2.75}, "angles_deg": {"H82–Cl81–Si55": 37, "Si48–Si55–Cl81": 75, "Cl81–H82–Si48": 147, "Si55–Si48–H82": 37}, "imaginary_wavenumber_per_cm": 481, "stiff_vibrations_per_cm": [1338], "bonded_neighbours_Å": {"Si48": "H82 1.69, Si35 2.35, Si40 2.41, Si55 2.75, Ge56 2.40", "Si55": "H82 1.74, Cl79 2.03, Si47 2.35, Si48 2.75, Ge54 2.45", "Cl81": "none", "H82": "Si48 1.69, Si55 1.74"}, "hirshfeld_charges_e": {"Si48": 0.06, "Si55": 0.17, "Cl81": -0.16, "H82": -0.04}, "gap_eV": {"r²SCAN+rVV10": 1.51, "HSE06-D3(BJ)": 1.91}, "dipole_e_Å": -0.94}, {"state": "the path's end", "is": "a minimum", "energy_eV": -0.08, "lengths_Å": {"Si55–Cl81": 2.05, "Si48–H82": 1.49, "Cl81–H82": 2.65, "Si55–Si48": 3.59}, "stiff_vibrations_per_cm": [2124], "bonded_neighbours_Å": {"Si48": "H82 1.49, Si35 2.34, Si40 2.35, Ge56 2.41", "Si55": "Cl81 2.05, Cl79 2.06, Si47 2.41, Ge54 2.47", "Cl81": "Si55 2.05", "H82": "Si48 1.49"}, "hirshfeld_charges_e": {"Si48": 0.05, "Si55": 0.2, "Cl81": -0.06, "H82": -0.09}, "gap_eV": {"r²SCAN+rVV10": 1.63, "HSE06-D3(BJ)": 2.03}, "dipole_e_Å": -0.88}]}, "structures": {"about": "Positions in Å of the reacting groups and the atoms that hold them, with the vacuum along +z. The minima and saddles are r²SCAN+rVV10's. The slab is periodic in its plane, so two bonded atoms may be printed a cell apart.", "the path's start": "Si35 2.75 0.01 12.42; Si40 0.03 2.76 12.65; Si47 -1.28 -1.43 13.89; Si48 1.42 1.28 13.95; Ge54 2.31 -2.25 15.05; Si55 0.52 -0.57 15.13; Ge56 3.37 2.14 15.10; Cl79 0.07 -0.46 17.13; Cl81 -0.11 2.76 16.61; H82 1.16 2.79 16.96", "the saddle": "Si35 2.77 -0.06 12.38; Si40 0.02 2.78 12.59; Si47 -1.27 -1.46 13.94; Si48 1.53 1.35 13.80; Ge54 2.40 -2.29 15.04; Si55 0.52 -0.73 15.27; Ge56 3.32 2.20 15.15; Cl79 0.41 -0.68 17.30; Cl81 -1.32 1.36 15.59; H82 0.32 0.95 14.89", "the path's end": "Si35 2.80 0.00 12.33; Si40 0.03 2.83 12.48; Si47 -1.31 -1.52 14.10; Si48 1.46 1.39 13.66; Ge54 2.34 -2.26 15.18; Si55 0.25 -1.14 15.90; Ge56 3.22 2.17 15.11; Cl79 -0.12 -2.43 17.46; Cl81 0.12 0.68 16.81; H82 0.50 0.40 14.21"}, "run_times": ["search for the step's paths with the learned potential PET-MAD and D3(BJ) (82 atoms): 1,347 s on 16 vCPUs (AMD EPYC).", "starts for a second search with the learned potential PET-MAD and D3(BJ) (82 atoms): 243 s on 8 vCPUs (AMD EPYC).", "searches for saddles and their ends with a learned potential, and not DFT (82 atoms): 43 s on one shared H100.", "single points on a second search's paths with the learned potential PET-MAD and D3(BJ) (82 atoms): 35 s on 4 vCPUs (AMD EPYC).", "search for the lowest product with the learned potential PET-MAD and D3(BJ) (82 atoms): 234 s on 16 vCPUs (AMD EPYC).", "first guesses at the step's saddles with the learned potential PET-MAD and D3(BJ) (82 atoms): 228 s on 16 vCPUs (AMD EPYC).", "relaxations with a learned potential, and not DFT (82 atoms): 11 s on one shared H100.", "checks of the proposed structures with the learned potential PET-MAD and D3(BJ) (82 atoms): 28 s on 8 vCPUs (AMD EPYC).", "single points of a molecule or a capped cluster in HSE06-D3(BJ), ωB97M-V, r²SCAN+rVV10, in a triple-zeta basis, in PySCF, 4 runs (25 to 27 atoms): 269 to 371 s each on 16 vCPUs (AMD EPYC, Intel Xeon).", "single points of a molecule or a capped cluster in HSE06-D3(BJ), ωB97M-V, r²SCAN+rVV10, in a triple-zeta basis, in PySCF (2 atoms): 6 s on 8 vCPUs (AMD EPYC)."]}